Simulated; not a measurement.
{"step": "a step that breaks Cl259–H260 and forms Si130–Cl259 and O197–H260, which the search gave in place of Si–O + HCl → Si–Cl + H–O", "site": "one of the stack's own Si–O bonds", "place": "0.7 Å into the amorphous SiO₂ from interface 1, Si(001) under SiO₂", "stack": "SiO₂ on Si(001)", "model": "The clean cell has 258 atoms and is 12.2 × 12.2 Å in the plane. It repeats 18 Å of Si and 12 Å of amorphous SiO₂, with no vacuum. In the plane the Si has r²SCAN's lattice constant (a = 5.444 Å). The film is one small, fully bonded network of about 2.3 g/cm³, which stands in for the glass. The channel's atoms with one, two and three bonds to O number 2, 6 and 2 at interface 1, and 4, 5 and 2 at interface 2. The cell is one of 48 networks that were annealed by switching bonds under a model of springs, with six H atoms on chosen sorts of site. The learned potential PET-MAD relaxed the lowest, and r²SCAN chose among eight for a low energy, a clean gap, a small field in the channel and a usual density. The cell was aged until 47 anneals and pushes with PET-MAD proposed nothing that r²SCAN put 0.01 eV lower. r²SCAN then relaxed its atoms and its period. A real interface has many local structures, and this is only one.", "method": "Plane-wave PAW DFT in our DFT code, with waves that fade out about a cutoff of 510 eV and end at 561, the one k-point (¼, ¼, ¼) and 0.01 eV of Gaussian smearing. A model of springs sketched routes for this step, with its possible partners and the sides from which they meet. PET-MAD and another learned potential followed those, and proposed 4 routes. The meta-GGA r²SCAN took a single point at each one's top, and relaxed the ends of each, with all atoms free in a fixed lattice. It ran a climbing-image nudged elastic band of five inner images on 1 of them. The screened hybrid HSE06 then relaxed that route's ends and band again. The values in the double range-separated hybrid HISS are single points on HSE06's structures. The values in r²SCAN+rVV10 and the GGA RPBE are single points on r²SCAN's structures. The periodic images of each stage's fitted dipole are removed by this study's own model of layered dielectrics. Every functional's start, top and end were solved with a search for lower electronic states. This is one step at one site of one model, and another mechanism can be lower. The energies have no vibrations, tunnelling or temperature.", "known_errors": "Against 10 measured activation energies of H₂'s reaction with dangling bonds and of the H's loss, with zero-point terms, HSE06 was 0.35 eV off on average (16% of their size). That missed our marks, but beat predicting no change between like cases. The others' mean misses were: HISS 0.36 eV (17%), r²SCAN 0.39 eV (18%). At the Si and Ge of a channel, its barriers counted from H₂ in the gas were on average 0.33 eV too low (21%), and its energies to free an H atom 0.48 eV too high (18%). Some of the measured barriers count from H₂ dissolved in the oxide, which could move that first error by 0.1 eV (6%) either way. Those are all in Si, SiGe, SiC or SiO₂, and no other material's, passivant's or step's energy was checked. In 162 cases drawn at random, a wider search from another seed found a top over 0.1 eV lower in r²SCAN for 11, by up to 1.05 eV (65% of its barrier). In 124 cases, VASP's r²SCAN barrier on the same structures differed by 0.01 eV on average (0.9%).", "notes": ["The path was begun for the named step, so a more direct one between these ends can be much lower.", "In HSE06 and r²SCAN the step between the relaxed ends differs from its name, as Si158–O197 is bonded at both ends, Si130–Cl259 also forms and Si158–Cl259 is parted at both ends.", "In HSE06 and r²SCAN no part of the molecule ends on the bond's own Si158."], "conventions": "The reaction energy is the end's less the start's. Each is this route's own local minimum, with the reactants or the products side by side, and their lowest form can lie well under it. Atoms keep their numbers in the clean stack, but for added ones and the site's own H, which follow those, and z runs across the layers. Each near atom is given in one periodic image, so a bond may cross the cell's edge. An IAO charge is an atom's charge in our DFT code's intrinsic atomic orbitals.", "bonds_in_HSE06": {"broken": ["Cl259–H260"], "formed": ["Si130–Cl259", "O197–H260"]}, "barrier_eV": {"HSE06": 1.67, "HISS": 1.75, "r²SCAN": 1.67, "r²SCAN+rVV10": 1.63, "RPBE": 1.75}, "reverse_barrier_eV": {"HSE06": 0.19, "HISS": 0.19, "r²SCAN": 0.18, "r²SCAN+rVV10": 0.18, "RPBE": 0.15}, "reaction_energy_eV": {"HSE06": 1.48, "HISS": 1.56, "r²SCAN": 1.48, "r²SCAN+rVV10": 1.45, "RPBE": 1.59}, "eV over the neutral site alone and HCl in the gas": {"start": {"HSE06": 0.02, "HISS": -0.02, "r²SCAN": -0.18, "r²SCAN+rVV10": -0.44, "RPBE": 0.36}, "top": {"HSE06": 1.7, "HISS": 1.73, "r²SCAN": 1.49, "r²SCAN+rVV10": 1.19, "RPBE": 2.11}, "end": {"HSE06": 1.5, "HISS": 1.54, "r²SCAN": 1.31, "r²SCAN+rVV10": 1.01, "RPBE": 1.95}}, "agreement_of_the_functionals": {"spread_of_the_barrier": "0.12 eV, or 7% of HSE06's barrier", "all_give_the_reaction_energy_one_sign": true}, "paths": {"HSE06": {"distance_along_it_angstrom": [0.0, 0.78, 1.5, 2.22, 3.01, 3.78, 4.89], "uncorrected_energy_eV": [0.0, 0.09, 0.34, 0.99, 1.59, 1.68, 1.48], "lengths_angstrom": {"Si130–Cl259": [3.97, 3.76, 3.49, 3.13, 2.63, 2.32, 2.26], "Si158–Cl259": [4.15, 4.02, 3.79, 3.58, 3.53, 3.48, 3.32], "O197–H260": [1.83, 1.72, 1.58, 1.14, 0.99, 0.97, 1.0], "Cl259–H260": [1.3, 1.31, 1.33, 1.63, 2.16, 2.83, 3.52]}}, "r²SCAN": {"distance_along_it_angstrom": [0.0, 0.61, 1.46, 2.19, 3.03, 3.84, 4.9], "uncorrected_energy_eV": [0.0, 0.05, 0.29, 0.89, 1.57, 1.67, 1.49], "lengths_angstrom": {"Si130–Cl259": [3.96, 3.82, 3.51, 3.15, 2.67, 2.34, 2.28], "Si158–Cl259": [4.15, 4.06, 3.82, 3.56, 3.53, 3.47, 3.32], "O197–H260": [1.81, 1.74, 1.61, 1.19, 0.99, 0.97, 1.0], "Cl259–H260": [1.3, 1.31, 1.32, 1.57, 2.2, 2.89, 3.53]}}}, "hydrogen's_vibrations_in_r²SCAN": {"moving_atoms_with_all_others_held": ["H260"], "harmonic_modes_per_cm": {"start": [436, 543, 2577], "top": ["116i", 1045, 3536], "end": [877, 1191, 2869]}, "zero_point_energy_to_add_eV": {"barrier": {"H": 0.064, "D": 0.045}, "reverse_barrier": {"H": -0.022, "D": -0.016}, "reaction_energy": {"H": 0.086, "D": 0.061}}}, "rates": {"about": "Estimates as (kT/h) exp(−barrier/kT), with any zero-point term above, and with no entropy or tunnelling. They are for atoms that already lie as at that end, so the supply of a reactant isn't in them. A barrier under 0.15 eV has none, nor has a path with no top between its ends, or an end that is held or that lies over a dip. The isotope ratio is from the harmonic partition functions of the modes above. An error of 0.1 eV is a factor of 18 at 125 °C, and of 6 at 400 °C.", "forward at 125 °C": {"log10_per_second": {"HSE06": -9.0, "HISS": -10.0, "r²SCAN": -9.0, "r²SCAN+rVV10": -8.5, "RPBE": -10.0}, "spread_in_decades": 1.5, "rate_over_that_with_D_for_every_moving_H": 0.7}, "forward at 400 °C": {"log10_per_second": {"HSE06": 0.2, "HISS": -0.4, "r²SCAN": 0.2, "r²SCAN+rVV10": 0.5, "RPBE": -0.4}, "spread_in_decades": 0.9, "rate_over_that_with_D_for_every_moving_H": 1.0}, "reverse at 125 °C": {"log10_per_second": {"HSE06": 10.8, "HISS": 10.8, "r²SCAN": 10.9, "r²SCAN+rVV10": 10.9}, "spread_in_decades": 0.1, "rate_over_that_with_D_for_every_moving_H": 1.3}, "reverse at 400 °C": {"log10_per_second": {"HSE06": 11.9, "HISS": 11.9, "r²SCAN": 12.0, "r²SCAN+rVV10": 12.0}, "spread_in_decades": 0.1, "rate_over_that_with_D_for_every_moving_H": 1.3}}, "electrons_in_HSE06": {"gap of Si, eV": 1.13, "start": {"iao_charges": {"Cl259": -0.24, "H260": 0.24, "Si158": 1.83, "O197": -0.89}}, "top": {"iao_charges": {"Cl259": -0.47, "H260": 0.45, "Si158": 1.84, "O197": -0.74}, "localised orbitals over the valence edge of Si": [{"eV": -2.82, "spin": "both", "filling": 1.0, "largest_shares": {"Cl259": 0.32}}]}, "end": {"iao_charges": {"Cl259": -0.43, "H260": 0.41, "Si158": 1.83, "O197": -0.75}}}, "ends_in_HSE06": {"start": [{"atom": "Cl259", "bonds_angstrom": {"H260": 1.298}}, {"atom": "H260", "bonds_angstrom": {"Cl259": 1.298}}, {"atom": "Si158", "bonds_angstrom": {"O225": 1.595, "O238": 1.603, "O189": 1.609, "O197": 1.618}, "bond_angles_degrees": [102.7, 109.4, 109.6, 110.3, 111.0, 113.3]}, {"atom": "O197", "bonds_angstrom": {"Si158": 1.618, "Si130": 1.652}, "bond_angles_degrees": [128.8]}], "end": [{"atom": "Cl259", "bonds_angstrom": {"Si130": 2.259}}, {"atom": "H260", "bonds_angstrom": {"O197": 1.001}}, {"atom": "Si158", "bonds_angstrom": {"O225": 1.577, "O238": 1.577, "O189": 1.603, "O197": 1.687}, "bond_angles_degrees": [99.1, 103.8, 110.4, 111.6, 115.4, 115.7]}, {"atom": "O197", "bonds_angstrom": {"H260": 1.001, "Si158": 1.687, "Si130": 1.821}, "bond_angles_degrees": [111.7, 117.7, 118.6]}]}, "near_atoms_in_HSE06_angstrom": {"start": {"H260": [1.32, 1.21, 0.48], "O197": [1.14, -0.21, -0.66], "Si158": [1.51, -1.7, -0.17], "Si130": [1.04, 0.38, -2.2], "O181": [0.52, 1.87, -1.83], "O255": [-2.38, 0.79, 1.16], "O195": [-2.37, -0.41, -1.13], "Cl259": [1.63, 2.19, 1.28], "O238": [0.16, -2.56, 0.0], "O225": [2.39, -1.64, 1.16], "Si172": [-3.2, 0.63, -0.22], "O243": [1.05, -0.53, 3.08], "O189": [2.36, -2.28, -1.4], "Si126": [-2.28, -1.45, -2.38], "Si120": [-0.51, -0.67, -3.62], "Si165": [2.5, -1.13, 2.69], "O202": [-1.91, -2.97, -1.9], "O199": [-1.53, 3.11, 2.14], "Si153": [-0.55, -3.88, 0.59], "H141": [3.55, 0.81, 2.5], "O140": [3.68, -0.05, 2.9], "Si111": [3.03, 0.49, -3.49], "Si121": [2.65, -3.73, -2.09], "O222": [0.55, -4.63, 1.47], "H139": [4.16, 2.97, 1.56], "O183": [5.04, 0.36, -0.88], "O213": [0.36, 5.01, 2.14], "Si122": [4.8, 1.3, -2.21], "O196": [3.02, -4.71, -0.84], "O182": [4.29, 2.76, -1.72]}, "top, those over 0.1 Å from the start": {"H260": [0.0, 0.0, 0.0], "O197": [0.55, -0.5, -0.62], "Si158": [1.36, -1.89, -0.12], "Si130": [1.18, 0.54, -2.0], "O181": [0.16, 1.8, -1.81], "O255": [-2.21, 0.75, 1.09], "Cl259": [2.44, 1.41, -0.25], "O238": [0.16, -2.89, 0.02], "O225": [2.26, -1.69, 1.16], "O243": [1.03, -0.39, 3.01], "O189": [2.25, -2.2, -1.42], "Si126": [-2.18, -1.46, -2.44], "Si120": [-0.35, -0.62, -3.56], "Si153": [-0.68, -4.13, 0.6], "H141": [3.74, 0.59, 2.04], "O140": [3.67, -0.06, 2.74], "O222": [0.36, -4.91, 1.51], "O183": [5.23, 0.43, -0.92], "O213": [0.43, 4.83, 2.25], "Si122": [4.9, 1.37, -2.22], "O196": [3.03, -4.6, -0.77], "O182": [4.54, 2.9, -1.76]}, "end, those over 0.1 Å from the start": {"H260": [-0.51, -0.53, -0.67], "O197": [0.48, -0.48, -0.61], "Si158": [1.32, -1.86, -0.13], "Si130": [1.18, 0.54, -1.95], "O181": [0.22, 1.84, -1.8], "O255": [-2.27, 0.74, 1.15], "O195": [-2.14, -0.48, -1.09], "Cl259": [2.5, 1.24, -0.25], "O238": [0.1, -2.86, -0.01], "O225": [2.2, -1.7, 1.17], "Si172": [-3.07, 0.56, -0.24], "O243": [1.04, -0.38, 3.04], "O189": [2.25, -2.21, -1.39], "Si126": [-2.17, -1.47, -2.45], "Si120": [-0.34, -0.61, -3.57], "Si153": [-0.68, -4.13, 0.59], "H141": [3.77, 0.55, 2.02], "O140": [3.68, -0.09, 2.73], "O222": [0.4, -4.87, 1.48], "O183": [5.3, 0.43, -0.93], "O213": [0.42, 4.85, 2.23], "Si122": [4.9, 1.36, -2.23], "O196": [3.03, -4.61, -0.78], "O182": [4.52, 2.88, -1.76]}}, "run_times": ["r²SCAN relaxation in our DFT code (258 atoms): 66 s on 16 vCPUs (AMD EPYC).", "r²SCAN single point with a search for lower states in our DFT code (258 atoms): 119 s on 16 vCPUs (AMD EPYC).", "sketches of the reaction's routes from a model of springs: 4 s on 2 vCPUs (AMD EPYC).", "searches for saddles and their ends with a learned potential, and not DFT (260 atoms): 42 s on one shared H100.", "r²SCAN single point in our DFT code, 4 runs (260 atoms): 52 to 108 s each on 16 vCPUs (Intel Xeon).", "r²SCAN relaxation of a reaction's end in our DFT code, 7 runs (260 atoms): 118 to 242 s each on 16 vCPUs (AMD EPYC, Intel Xeon, Intel Xeon 6975P-C).", "search of the reaction's routes with the learned potential PET-MAD (260 atoms): 952 s on 16 vCPUs (Intel Xeon).", "r²SCAN relaxation of a reaction's end in our DFT code (260 atoms): 12 s on one H100.", "r²SCAN elastic band in our DFT code (260 atoms): 51 s on one H100.", "r²SCAN single point with a search for lower states in our DFT code, 3 runs (260 atoms): 11 to 12 s each on one H100.", "HSE06 relaxation in our DFT code (258 atoms): 20 s on one H100.", "HSE06 single point with a search for lower states in our DFT code (258 atoms): 34 s on one H200.", "HSE06 relaxation of a reaction's end in our DFT code, 2 runs (260 atoms): 16 to 18 s each on one H100.", "HSE06 elastic band in our DFT code (260 atoms): 98 s on one H100.", "HSE06 single point with a search for lower states in our DFT code, 3 runs (260 atoms): 35 s each on one H100.", "HISS single point with a search for lower states in our DFT code, 3 runs (260 atoms): 49 to 51 s each on one H100.", "HISS single point with a search for lower states in our DFT code (258 atoms): 60 s on one H200.", "RPBE single point with a search for lower states in our DFT code, 3 runs (260 atoms): 10 s each on one H100.", "RPBE single point with a search for lower states in our DFT code (258 atoms): 65 s on 16 vCPUs (AMD EPYC).", "r²SCAN+rVV10 single point with a search for lower states in our DFT code, 3 runs (260 atoms): 11 s each on one H100.", "r²SCAN+rVV10 single point with a search for lower states in our DFT code (258 atoms): 100 s on 16 vCPUs (AMD EPYC).", "r²SCAN displacements of hydrogen in our DFT code, 3 runs (260 atoms): 250 to 280 s each on 16 vCPUs (AMD EPYC 9755, Intel Xeon 6975P-C)."]}